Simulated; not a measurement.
{"formula": "Ru2MnGa", "space_group": "Fm-3m", "property": "relaxed structure and ground state", "method": {"name": "rVV10", "program": "VASP 6.6.1", "in_general": "The crystal is relaxed with density functional theory in VASP, a plane-wave PAW code, using rVV10, a nonlocal van der Waals functional, with spin. DFT starts from a learned potential's guess (PET-MAD or PET-OMat) where that lies near the starting structure, and from the starting structure too where the guess goes far. A few collinear magnetic orders are tried wherever a moment survives, and the relaxation keeps the starting symmetry unless such an order lowers it. All this is at 0 K, for perfectly ordered crystals, without zero-point energy, spin–orbit coupling or a Hubbard U. VASP gives the energies, forces and stresses, and our own optimiser moves the atoms and the cell, with the stress corrected for the finite cutoff.", "caveats": ["This functional's exchange is a GGA's, which makes a magnetic insulator's gap far too narrow, or closes it. In our test rev-vdW-DF2 gave NiCl₂ 1.0 eV, where HSE06 gave 4.2."]}, "notes": ["This functional's exchange is a GGA's, which makes a magnetic insulator's gap far too narrow, or closes it. In our test rev-vdW-DF2 gave NiCl₂ 1.0 eV, where HSE06 gave 4.2."], "values": {"volume_Å3_per_atom": 13.67, "density_g_per_cm3": 9.93, "formation_energy_eV_per_atom": -0.221, "band_gap_eV": 0.0, "magnetic_order": "antiferromagnetic", "net_spin_moment_μB_per_formula_unit": 0.0, "largest_atomic_spin_moment_μB": 2.44}, "structure": {"cell": {"a": 6.025}, "sites": [["Ru", "8c", 0.25, 0.25, 0.25], ["Mn", "4a", 0, 0, 0], ["Ga", "4b", 0.5, 0.5, 0.5]], "relaxed_in": "rVV10", "starting_structure": "a calculated one from the Materials Cloud three-dimensional crystals database, as copied in the data set Massive Atomic Diversity", "before_relaxation": {"space_group": "Fm-3m", "cell": {"a": 5.913}, "sites": [["Ru", "8c", 0.25, 0.25, 0.25], ["Mn", "4a", 0, 0, 0], ["Ga", "4b", 0.5, 0.5, 0.5]]}}, "notes_on_the_results": {"notes": ["Relaxed Ru₂MnGa: space group Fm-3m, 4 atoms in the primitive cell, 13.67 Å³ per atom, 9.93 g/cm³", "Neighbours: Ru has 4 Ga at 2.61 Å, 4 Mn at 2.61 Å and 6 Ru at 3.01 Å. Mn has 8 Ru at 2.61 Å and 6 Ga at 3.01 Å. Ga has 8 Ru at 2.61 Å and 6 Mn at 3.01 Å.", "Formation energy: −0.221 eV per atom, from hcp Ru (space group P6_3/mmc), antiferromagnetic γ-Mn (space group I4/mmm, not its usual form) and α-Ga (space group Cmce).", "Magnetism: antiferromagnetic, with no net moment. Spins are opposed in half of the Mn–Mn pairs at 4.26 Å and in all at 6.02 Å. The spins form alternating (111) layers, 3.5 Å apart. The moments within atomic spheres, whose radii are about 0.4 of each atom's shortest bond and so grow with it, are Mn ±2.44 μB.", "This is the lowest state found from eight collinear starts. On the structure relaxed from parallel spins, rougher runs with fewer k-points give the states these energies in meV per Mn, by the share of Mn–Mn pairs that are opposed: this order (half at 4.26 Å and all at 6.03 Å), −32; 2/3 at 4.26 Å and 1/3 at 6.03 Å, −20; 2/3 at 4.26 Å and none at 6.03 Å, −16.6; parallel, 0. With each relaxed and with the full k-points, this state lies 32 meV per Mn below parallel spins. The list leaves out the state without moments, which lies at +889.", "Band gap (rVV10): none, so it is a metal. The density of states at the Fermi level, averaged over about 0.1 eV, is 0.37 per eV per atom."]}, "run_times": {"this_calculation": ["VASP, rVV10 single point, 13 runs: from 15 s (4 atoms, 432 k-points, light settings) to 3.2 min (8 atoms, 500 k-points, spin-polarised) on 16 vCPUs, summing to 15 min.", "VASP, rVV10 single point (16 atoms, 128 k-points, spin-polarised, light settings): 3.1 min on 32 vCPUs (AMD EPYC).", "The learned potential PET-OMat, finite-difference Hessian to precondition DFT's relaxation, 3 runs: from 8 s (8 atoms) to 13 s (4 atoms) on 4 vCPUs (AMD EPYC), summing to 32 s.", "VASP, rVV10 relaxation, 3 runs (spin-polarised, 3 steps): from 1.7 min (4 atoms, 7×7×7 k-mesh) to 8.3 min (8 atoms, 500 k-points) on 16 vCPUs (AMD EPYC), summing to 13 min.", "VASP, rVV10 single point with band energies (8 atoms, 500 k-points, bands at 150 k-points, spin-polarised): 4.0 min on 16 vCPUs (AMD EPYC).", "Together these used 10 vCPU-hours."]}}